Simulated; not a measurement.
{"formula": "Sr3Ir4In4", "space_group": "I-43m", "property": "surface energy and work function", "of": {"face": "(1 0 0)", "terminations": ["3 Sr, with 2 Ir at 0.96 Å beneath it as cut", "2 Ir, with 2 In at 0.67 Å beneath it as cut"]}, "method": {"name": "r²SCAN on a slab", "program": "dft", "known_error": "In our r²SCAN tests, work functions were 0.2 eV too low on average and up to 0.7 (37 faces of 16 crystals), and five elements' mean surface energies within 21% of measurement; compounds' are untested."}, "notes": ["The surface stress is rough: in our test on one face of a metal, it went from 0.8 to 1.9 N/m with the mesh and the thickness.", "The slab's two sides differ, so its energy and stress are their means, and any pair of numbers is in the order of the terminations.", "The slab is bare and stoichiometric. A learned potential (PET-OMat) chose its cut and starting positions, from which r²SCAN relaxed it, with its middle held. A reconstruction may have been missed, and no other thickness was tried.", "The values leave out spin–orbit coupling."], "structure": {"cell": {"a": 8.155}, "sites": [["Sr", "6b", 0, 0.5, 0.5], ["Ir", "8c", 0.1173, 0.1173, 0.1173], ["In", "8c", 0.3003, 0.3003, 0.3003]], "relaxed_in": "r²SCAN", "starting_structure": "a calculated one from the Alexandria database", "slab": {"atoms": 33, "thickness_A": 12.2, "surface_cell": {"a": 8.15, "b": 8.15, "gamma": 90.0}}}, "values": {"mean_surface_energy_J_per_m2": 1.24, "work_function_eV": [2.55, 4.51], "mean_tensile_surface_stress_averaged_over_directions_N_per_m": 0.4, "outer_atoms_move_out_from_slab_middle_A": [{"Sr": {"least": -0.28, "greatest": -0.15}}, {"Ir": -0.59}]}, "ground_state": {"method": "r²SCAN", "program": "dft", "energy_above_hull_meV_per_atom": 38, "magnetic_order": "none"}, "notes_on_the_results": {"notes": ["The cut breaks 18.0 Sr–In (3.36 to 3.83 Å), 9.0 Sr–Ir (3.40 Å), 6.0 Ir–In (2.75 Å), 6.0 Ir–Ir (2.70 Å) and 3.0 Sr–Sr (4.08 Å) bonds per nm², for the two new faces together.", "Another cut of this face gives 1.19 J/m², as the mean of its two sides.", "Another cut of this face gives 1.22 J/m²."]}, "run_times": {"this_property": ["The learned potential PET-OMat, first guess at the structure, which DFT may not use (11 atoms): 12 s on 4 vCPUs (AMD EPYC).", "The learned potential PET-OMat, screening and relaxations of candidate slabs, 3 runs (at most 112 atoms): from 57 s (1 face) to 4.8 min (8 faces) on 16 vCPUs, summing to 6.7 min.", "r²SCAN relaxation in a fixed cell, 7 runs (cell with vacuum): from 62 s (22 atoms, 36 k-points, 5 steps) to 12 min (66 atoms, 15 k-points, 7 steps) on 16 vCPUs (Intel Xeon), summing to 25 min.", "r²SCAN single point, 8 runs: from 52 s (33 atoms, 49 k-points, cell with vacuum) to 3.0 min (22 atoms, 448 k-points) on 16 vCPUs, summing to 15 min.", "r²SCAN single point, 3 runs (11 atoms): from 5.0 min (768 k-points) to 5.6 min (800 k-points) on 4 vCPUs (Intel Xeon), summing to 16 min.", "Together these used 14 vCPU-hours.", "These runs were for 7 cuts of its faces together."]}}